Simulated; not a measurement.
{"formula": "La4Te3S4", "space_group": "C2/m", "property": "Seebeck coefficient against doping and temperature", "of": {"carriers": "electrons"}, "method": {"name": "Boltzmann equation at a constant relaxation time, on r²SCAN's bands with spin–orbit coupling and without rVV10", "program": "The DFT code and BoltzTraP2 26.3.1", "known_error": "In our only tests with gaps over 1 eV in r²SCAN, on three oxides and TiCoSb, whose gaps reach 2.2 eV, it fell short of all 14 measured coefficients, typically by a third."}, "notes": ["Each mass is that of one parabolic band with as many electrons and the same conductivity or Seebeck coefficient.", "While one sign of carrier conducts, the coefficient depends on how the relaxation time changes with energy, and not on its length. The second set of values has scattering in proportion to the density of states, which in doped crystals missed measurements by more, nearly always falling short, and sometimes had the wrong sign.", "The highest power factor is sought among the dopings of 10¹⁷ to 10²¹ per cm³ that give the coefficient the carriers' own sign, and leave the Fermi level within 0.5 eV of the gap.", "Doping only moves the Fermi level in the static crystal's bands, which is crude at 10²¹ per cm³. Phonon drag and polarons are left out, and whether the crystal can be so doped or so heated isn't calculated.", "The remaining notes are on the crystal's structure and ground state.", "The gap in r²SCAN+rVV10 is typically 20 to 30% too narrow, by our tests."], "caution": "Some of these results are doubtful; see the notes after them.", "values": {"net_doping_per_cm3": [1e+18, 1e+19, 1e+20, 1e+21], "seebeck_coefficient_microvolt_per_K": {"300 K": [-635, -438, -250, -62], "600 K": [-697, -499, -300, -94], "900 K": [-720, -521, -322, -116]}, "seebeck_coefficient_with_scattering_by_density_of_states_microvolt_per_K": {"300 K": [-537, -342, -180, -81], "600 K": [-673, -475, -284, -98], "900 K": [-709, -510, -313, -109]}, "seebeck_coefficient_by_axis_microvolt_per_K": {"best conducting": {"300 K": [-644, -446, -256, -63], "600 K": [-699, -500, -301, -92], "900 K": [-717, -519, -319, -109]}, "second": {"300 K": [-537, -341, -156, -59], "600 K": [-682, -485, -298, -204], "900 K": [-808, -610, -419, -259]}, "third": {"300 K": [-550, -353, -164, -19], "600 K": [-635, -437, -242, -85], "900 K": [-688, -490, -294, -122]}}, "conductivity_over_relaxation_time_1e18_per_ohm_m_s": {"300 K": [0.048, 0.48, 4.7, 42], "600 K": [0.043, 0.43, 4.3, 38], "900 K": [0.038, 0.38, 3.8, 34]}, "conductivity_over_relaxation_time_by_axis_1e18_per_ohm_m_s": {"best conducting": {"300 K": [0.13, 1.3, 13, 120], "600 K": [0.12, 1.2, 12, 110], "900 K": [0.11, 1.1, 11, 95]}, "second": {"300 K": [0.0071, 0.069, 0.53, 1.7], "600 K": [0.0036, 0.036, 0.34, 2.8], "900 K": [0.0039, 0.039, 0.39, 4.5]}, "third": {"300 K": [0.0055, 0.054, 0.44, 1.3], "600 K": [0.0027, 0.026, 0.24, 1.4], "900 K": [0.0019, 0.019, 0.18, 1.3]}}, "undoped_seebeck_coefficient_microvolt_per_K": {"900 K": -897}, "undoped_seebeck_coefficient_with_scattering_by_density_of_states_microvolt_per_K": {"900 K": -1053}, "undoped_seebeck_coefficient_by_axis_microvolt_per_K": {"best conducting": {"900 K": -1017}, "second": {"900 K": 217}, "third": {"900 K": 22}}, "undoped_conductivity_over_relaxation_time_1e18_per_ohm_m_s": {"900 K": 0.00015}, "undoped_conductivity_over_relaxation_time_by_axis_1e18_per_ohm_m_s": {"best conducting": {"900 K": 0.0004}, "second": {"900 K": 3.3e-05}, "third": {"900 K": 1.3e-05}}, "undoped_carriers_of_each_sign_per_cm3": {"900 K": 3400000000000000.0}, "fermi_level_above_the_conduction_band_bottom_eV": {"300 K": [-0.11, -0.05, 0.01, 0.12], "600 K": [-0.29, -0.17, -0.05, 0.12], "900 K": [-0.49, -0.31, -0.12, 0.1]}, "conductivity_mass_in_electron_masses": {"300 K": [0.59, 0.59, 0.6, 0.66], "600 K": [0.65, 0.66, 0.66, 0.74], "900 K": [0.73, 0.73, 0.74, 0.84]}, "seebeck_mass_in_electron_masses": {"300 K": [3.0, 3.0, 3.1, 2.1], "600 K": [2.4, 2.4, 2.4, 1.7], "900 K": [1.9, 1.9, 1.9, 1.4]}, "highest_power_factor_over_relaxation_time_1e10_W_per_m_K2_s": {"300 K": 37, "600 K": 53, "900 K": 59}, "doping_at_that_power_factor_per_cm3": {"300 K": 3e+20, "600 K": 4e+20, "900 K": 4e+20}, "seebeck_coefficient_at_that_power_factor_microvolt_per_K": {"300 K": -164, "600 K": -186, "900 K": -190}, "gap_of_these_bands_eV": 1.93}, "structure": {"cell": {"a": 7.026, "b": 14.578, "c": 7.009, "beta": 100.59}, "sites": [["La", "8j", 0.2425, 0.3416, 0.7464], ["Te", "2a", 0, 0, 0], ["Te", "4i", 0.3696, 0, 0.6298], ["S", "4g", 0, 0.2759, 0], ["S", "4h", 0, 0.2184, 0.5]], "relaxed_in": "r²SCAN+rVV10", "starting_structure": "a guess, made by putting other elements into another crystal's structure, and relaxing or resizing it with learned potentials"}, "ground_state": {"method": "r²SCAN+rVV10", "program": "dft", "energy_above_hull_meV_per_atom": 28, "magnetic_order": "none"}, "notes_on_the_results": {"notes": ["The bands have a gap of 1.93 eV, against a gap of 2.00 eV without spin–orbit coupling. r²SCAN puts empty f bands too low and filled ones too high, so these results would be unreliable if the narrow f bands of La lay near a band edge, which this calculation doesn't tell.", "Within 0.3 eV of their bottom, the conduction bands have minima at a point near k = (0.25, 0.98, −0.25) (2 valleys) and at the zone-boundary point k = (0, 0, 0.5) (one valley, 0.04 eV higher). Here k is in the reciprocal axes of the conventional cell. Valleys with a barrier of under 15 meV between them count as one. Where two bands cross, the interpolation can make the crossing look like a valley.", "The sums count the calculated bands' states within 1.2 eV of the band edges, with BoltzTraP2's limit on the Fermi function's argument (fd._FD_XMAX) set to 60. For the second set, our script finds the mean squared velocity at each energy in bins of 0.005 meV, on up to eight randomly shifted k-meshes.", "BoltzTraP2 interpolated the bands from 497 k-points that symmetry leaves distinct, and misses further points near the edges by about 1 meV. As a check, the sums were repeated with those further points in the interpolation, with other random shifts. That changes the given tables of Seebeck coefficients and conductivities by 4% or less, with a coefficient's size taken as at least 86 μV/K and at most 500.", "The undoped values hang on the gap, and the coefficient above all on the assumption that electrons and holes have the same relaxation time. At 900 K they hold only for a perfect crystal, since a real one's defects can outnumber so few carriers. At 300 and 600 K so few carriers cross the gap that they aren't given.", "The values without an axis are for grains of all orientations side by side. In so low a symmetry the axes are the conductivity's principal ones, which are found anew at each doping and temperature. It can conduct under 5% as well along the second and along the third as it does at best, so the coefficient there is of little use."]}, "run_times": {"this_property": ["r²SCAN single point, 2 runs (11 atoms): 11 s (32 k-points) and 29 s (135 k-points) on 4 vCPUs (AMD EPYC).", "r²SCAN single point with band energies, 2 runs (11 atoms, 32 k-points): 10 s (bands at 53 k-points) and 13 s (bands at 73 k-points) on 16 vCPUs (AMD EPYC).", "r²SCAN single point with band energies (11 atoms, 32 k-points, bands at 15 k-points): 15 s on 4 vCPUs (AMD EPYC).", "r²SCAN+SOC single point with band energies, 3 runs (11 atoms, 32 k-points): from 42 s (bands at 46 k-points) to 73 s (bands at 264 k-points) on 16 vCPUs, summing to 3.1 min.", "BoltzTraP2, band interpolation and Boltzmann transport, 2 runs (11 atoms, 14 bands): 25 s (497 irreducible k-points) and 26 s (529 irreducible k-points) on 4 vCPUs (Intel Xeon).", "BoltzTraP2, band interpolation and search for valleys (11 atoms, 14 bands, 497 irreducible k-points): 3 s on 4 vCPUs (AMD EPYC).", "Together these used 64 vCPU-minutes."]}}